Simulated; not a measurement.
{"formula": "Ba2Sr5Sb3O2", "space_group": "I4/mmm", "property": "magnetic moments under pressure", "method": {"name": "r²SCAN+rVV10, from cells of slightly less and more volume with the shape and atoms relaxed, at 0 K", "program": "dft", "known_error": "In our tests of r²SCAN on three strongly magnetic metals, the net moment's fall with pressure was within 12% of the measured one in two of them, but three times too small in YFe₂, and in 29 crystals whose d ln m/d ln V was 1 or more, another meta-GGA found no magnetic order in half, and typically differed by a factor of two in the rest."}, "notes": ["The values leave out spin–orbit coupling."], "caution": "The crystal's structure or ground state is in some doubt; see the notes after the results.", "structure": {"cell": {"a": 5.034, "c": 28.568}, "sites": [["Ba", "4e", 0, 0, 0.2032], ["Sr", "2a", 0, 0, 0], ["Sr", "8g", 0, 0.5, 0.094], ["Sb", "2b", 0, 0, 0.5], ["Sb", "4e", 0, 0, 0.3272], ["O", "4e", 0, 0, 0.0862]], "relaxed_in": "r²SCAN+rVV10", "starting_structure": "a calculated one from the Alexandria database"}, "values": {"log_moment_slope_with_log_volume": 11.3, "hydrostatic_bulk_modulus_GPa": 41.8}, "ground_state": {"method": "r²SCAN+rVV10", "program": "dft", "energy_above_hull_meV_per_atom": 32, "magnetic_order": "ferromagnetic", "kind_of_order_is_decided_in_this_method": false}, "notes_on_the_results": {"notes": ["With 2% less and more volume (steps of 0.02 in ln V), and the shape and atoms relaxed, in the same magnetic order, the pressure changes by +0.90 and −0.78 GPa, which is a bulk modulus of 41.8 GPa. Each 1% of volume changes a by 0.23% and c by 0.54%.", "The integral of the spin density's size, which is 0.05 μB per atom, changes by −20.57% when squeezed and by +24.78% when stretched, so d ln m/d ln V is 11.34. The net moment changes by −0.123 and +0.146 μB per formula unit.", "The remaining notes are on the crystal's structure and ground state.", "The magnetic order is undecided, since no order with opposed spins was tried. DFT often gives a metal weak moments that the real one lacks, so this one's may not be real."]}, "run_times": {"this_property": ["r²SCAN+rVV10 relaxation in a fixed cell, 7 runs (12 atoms, 256 k-points, spin-polarised): from 26 s (1 step) to 50 s (5 steps) on 16 vCPUs (AMD EPYC), summing to 4.7 min."]}}